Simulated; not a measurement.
{"material": "amorphous SiO₂/largely crystalline HfO₂ with an oxide layer of 50% B and 50% Mo", "family": "dipole layers between amorphous silica and largely crystalline hafnia", "design": {"dopant": "Mo", "codopant": "B", "share": 50}, "added_cations_1e14_per_cm2": {"B": 3.63, "Mo": 3.63}, "method": "Learned potentials made this structure. NEP89 quenched the two films, and PET-MAD relaxed them, and then, with every mass set to 25 u, melted the middle of the stack at 5000 K, held it at 3200 K for 4.5 ps, cooled it to 1400 K in 9 ps and then to 100 K, and relaxed it. r²SCAN at 500 eV (PAW, Γ point, dipole correction) then relaxed it for up to 12 steps, towards 0.12 eV/Å. Atoms tagged 0 stayed where the potentials put them, and those tagged 2 moved as one body. The undoped stacks' and crystalline oxides' values were calculated beforehand in the DFT code, with the same PAW files. A threshold shift is the vacuum step of a blank, which is the same stack with a layer of HfO₂, less this stack's.", "check_against_measurements": "This method missed its check: for six elements, differences between mean shifts were 0.32 V off, where 0.25 was allowed and predicting no change gives 0.44. That supports a large change's direction, and not its size. The other quantities are unchecked. No measured shift was compared for B. No measured shift was compared for Mo.", "limits": "There is no silicon channel, gate metal or fixed charge, and the layer was put at the interface by hand. The potentials have no explicit long-range electrostatics. PET-MAD's energies favour large dipoles more than r²SCAN's do, so it probably exaggerates differences between layers. The slab's free faces can set its gap. The melt's height is fixed by an assumed volume for each oxide, which the added thickness mostly repeats.", "note": "This is one small glass. Its step scatters from glass to glass by 0.6 to 1.2 V, depending on the layer, so only the mean of many is a prediction. A state's shares are as the DFT code divides it among the atoms, and another division would give other shares.", "zero_of_the_shifts": "The blank only adds HfO₂ to HfO₂, which should shift nothing, yet its vacuum step lies 0.26 ± 0.05 V from that of the stack with no layer, for an unknown cause. So the zero of these shifts is unsure by about that much, and those from the blank were mostly more negative than the measured ones. This layer's mean shift is negative from the blank and positive from the stack with no layer, so the calculation doesn't show which way it moves a threshold.", "threshold_shift_of_all_cells_V": {"mean": -0.224, "standard_error": 0.072, "cells": 122, "mean_from_the_stack_with_no_layer": 0.048}, "left_out_of_the_mean_because": "the gap was under 0.2 eV", "r2SCAN": {"vacuum_step_hafnia_less_silica_eV": -1.845, "slab_gap_eV": 0.014, "highest_filled_state_shares": {"Si": 0.0, "O": 0.32, "Hf": 0.03, "Mo": 0.63, "B": 0.02}, "lowest_empty_state_shares": {"Si": 0.0, "O": 0.33, "Hf": 0.04, "Mo": 0.62, "B": 0.02}, "threshold_shift_V": 0.578, "largest_force_left_eV_per_angstrom": 0.081, "dopants": {"B": {"effective_coordination_number": 2.68, "oxygen_bond_angstrom": 1.344, "share_of_its_oxygens_on_Si": 0.09, "share_of_its_oxygens_on_Hf": 0.36}, "Mo": {"effective_coordination_number": 3.89, "oxygen_bond_angstrom": 1.811, "share_of_its_oxygens_on_Si": 0.17, "share_of_its_oxygens_on_Hf": 0.39}}, "Si_O_Si_bridges": 45, "oxygens_on_one_Si": 6, "O_O_bonds": 1}, "structure_from_the_learned_potentials": {"cell_angstrom": [10.5, 10.5, 30.0], "elements": "Si O Si O O O O O O Si O O Si O O O Si O O O Si O O O Si O O O O O Si O Si Si Si Si Si Si O O O O O Si Si O O O Si O O Si O Si Si O O Si O Si O O O O Si O O O O O Si O O O O Hf O O O O Hf O O Hf O Hf Hf O O O O O Hf O Hf O Hf O Hf Hf Hf O Hf O Hf O Hf O Hf O O Hf O O Hf O Hf O O O O O O Hf Hf Hf Hf O O O O Hf O O O O O O O O O Hf O O Mo O B O O Mo O B B O Mo O O O O Mo O O O B O O O O O O", "tags": "11010110011110111000000011111010111100011100100100101001100110111001000112222112122212121111211211121212221122211211221112111221122222221111221211111111111111111111111111", "positions_angstrom": [[9.825, 4.096, 12.269], [8.732, 2.938, 12.606], [9.562, 9.841, 6.599], [8.89, 9.301, 15.243], [8.583, 8.67, 5.99], [0.832, 3.43, 12.349], [1.577, 0.99, 11.49], [3.155, 3.699, 8.154], [9.185, 4.072, 5.894], [4.952, 6.009, 11.057], [2.192, 8.883, 10.337], [8.722, 8.042, 12.321], [6.419, 8.014, 9.572], [2.905, 9.26, 7.886], [4.874, 8.427, 9.267], [5.54, 3.18, 9.916], [3.495, 9.254, 9.363], [1.441, 1.63, 7.589], [7.373, 2.01, 6.073], [2.531, 6.176, 7.604], [7.741, 3.559, 6.525], [5.068, 5.57, 7.883], [2.299, 7.861, 5.663], [6.284, 1.317, 8.345], [2.508, 10.179, 11.314], [1.411, 3.012, 9.9], [9.463, 4.785, 10.787], [5.273, 4.695, 11.953], [8.102, 0.308, 12.328], [8.574, 0.166, 7.615], [7.664, 9.255, 12.046], [7.752, 3.458, 8.18], [5.533, 7.725, 13.416], [6.862, 2.558, 9.2], [5.054, 3.159, 11.475], [7.703, 1.854, 11.937], [7.122, 0.737, 7.088], [2.515, 6.272, 5.986], [0.587, 4.054, 7.609], [2.544, 9.547, 12.823], [3.813, 0.074, 10.364], [3.72, 5.674, 10.026], [2.121, 0.061, 5.685], [1.067, 1.28, 6.02], [9.842, 6.858, 12.302], [4.037, 5.784, 5.509], [10.129, 0.573, 5.686], [10.036, 6.165, 10.792], [3.575, 5.255, 8.438], [0.416, 9.106, 7.11], [6.122, 2.2, 12.285], [7.108, 8.424, 6.689], [9.666, 5.469, 13.191], [5.492, 5.781, 6.323], [1.964, 9.177, 6.56], [7.121, 9.108, 10.541], [6.446, 8.981, 13.068], [1.657, 3.068, 8.326], [7.347, 8.009, 8.249], [1.859, 2.588, 11.378], [6.291, 6.55, 10.281], [6.373, 9.893, 6.53], [4.7, 7.196, 12.158], [3.462, 2.814, 11.68], [1.246, 8.908, 13.559], [0.985, 2.749, 5.311], [1.237, 5.369, 5.438], [7.879, 2.041, 10.344], [6.233, 7.219, 6.057], [6.572, 4.59, 5.997], [0.334, 4.105, 6.008], [0.667, 7.646, 12.773], [3.434, 0.026, 16.112], [2.32, 8.128, 22.868], [0.557, 3.194, 24.683], [4.069, 7.014, 23.155], [5.815, 5.608, 22.669], [0.563, 1.469, 21.031], [4.026, 1.438, 21.003], [7.573, 0.388, 24.62], [5.835, 0.097, 20.53], [4.065, 3.198, 24.682], [0.564, 0.386, 24.626], [4.063, 1.763, 23.157], [9.405, 3.965, 19.006], [0.569, 7.011, 23.162], [9.278, 5.386, 20.508], [7.561, 3.197, 24.679], [7.445, 4.212, 20.556], [9.267, 6.993, 19.182], [0.304, 9.471, 20.479], [2.48, 3.65, 14.858], [9.312, 4.347, 24.256], [9.378, 1.412, 19.052], [5.85, 5.444, 20.633], [2.308, 0.351, 22.671], [9.233, 0.182, 20.637], [2.267, 3.888, 18.845], [7.71, 2.682, 19.192], [2.311, 4.346, 24.256], [2.281, 0.023, 20.589], [5.813, 2.879, 22.861], [0.643, 7.87, 19.315], [4.062, 5.638, 24.623], [0.559, 1.761, 23.154], [4.075, 8.446, 24.683], [7.386, 7.929, 19.041], [0.687, 6.673, 20.946], [5.814, 4.348, 24.25], [7.569, 8.447, 24.681], [5.82, 8.131, 22.86], [4.1, 8.049, 19.372], [0.618, 4.182, 20.788], [9.312, 5.607, 22.676], [2.358, 5.228, 20.571], [7.525, 6.738, 20.964], [9.322, 9.599, 24.252], [9.323, 8.129, 22.868], [4.234, 4.164, 20.419], [2.327, 9.056, 19.152], [9.338, 1.008, 15.268], [0.574, 8.444, 24.689], [8.288, 9.554, 17.87], [3.977, 2.515, 19.264], [0.532, 2.699, 19.358], [7.564, 1.763, 23.15], [5.822, 9.596, 24.252], [7.664, 9.425, 20.501], [4.104, 9.463, 20.855], [5.816, 0.354, 22.669], [7.56, 5.64, 24.628], [7.569, 7.014, 23.156], [4.066, 0.388, 24.625], [2.31, 2.875, 22.871], [9.318, 0.354, 22.665], [2.305, 5.603, 22.673], [2.348, 6.473, 18.898], [5.731, 6.675, 19.08], [3.972, 6.69, 20.993], [3.806, 7.979, 17.251], [0.563, 5.636, 24.633], [2.32, 9.597, 24.257], [7.565, 1.494, 20.988], [9.311, 2.881, 22.863], [3.381, 8.876, 15.808], [7.306, 4.041, 15.591], [7.209, 3.311, 16.763], [7.693, 2.041, 17.028], [0.884, 2.7, 17.072], [2.34, 3.59, 16.77], [4.936, 5.541, 16.284], [2.578, 4.683, 14.051], [9.687, 10.301, 14.705], [2.28, 1.376, 19.112], [6.541, 5.76, 15.86], [3.877, 2.776, 17.153], [6.459, 10.35, 15.857], [0.849, 7.37, 17.366], [5.715, 9.22, 18.954], [8.018, 0.091, 16.412], [6.729, 3.971, 17.861], [1.778, 8.43, 15.046], [7.296, 6.89, 16.981], [1.772, 6.436, 17.563], [2.724, 5.665, 13.343], [4.552, 8.298, 14.573], [5.811, 1.627, 19.129], [6.441, 6.578, 14.202], [0.182, 10.098, 13.814], [2.088, 5.456, 16.689]]}, "structure_after_r2SCAN": {"cell_angstrom": [10.5, 10.5, 30.0], "elements": "Si O Si O O O O O O Si O O Si O O O Si O O O Si O O O Si O O O O O Si O Si Si Si Si Si Si O O O O O Si Si O O O Si O O Si O Si Si O O Si O Si O O O O Si O O O O O Si O O O O Hf O O O O Hf O O Hf O Hf Hf O O O O O Hf O Hf O Hf O Hf Hf Hf O Hf O Hf O Hf O Hf O O Hf O O Hf O Hf O O O O O O Hf Hf Hf Hf O O O O Hf O O O O O O O O O Hf O O Mo O B O O Mo O B B O Mo O O O O Mo O O O B O O O O O O", "tags": "11010110011110111000000011111010111100011100100100101001100110111001000112222112122212121111211211121212221122211211221112111221122222221111221211111111111111111111111111", "positions_angstrom": [[9.813, 3.99, 12.279], [8.736, 2.818, 12.602], [9.562, 9.841, 6.599], [8.879, 9.11, 15.508], [8.583, 8.67, 5.99], [0.826, 3.348, 12.341], [1.557, 0.924, 11.45], [3.155, 3.699, 8.154], [9.185, 4.072, 5.894], [4.932, 5.96, 11.084], [2.142, 8.804, 10.322], [8.673, 7.934, 12.294], [6.387, 7.955, 9.566], [2.905, 9.26, 7.886], [4.84, 8.346, 9.225], [5.557, 3.164, 9.917], [3.467, 9.178, 9.38], [1.441, 1.63, 7.589], [7.373, 2.01, 6.073], [2.531, 6.176, 7.604], [7.741, 3.559, 6.525], [5.068, 5.57, 7.883], [2.299, 7.861, 5.663], [6.284, 1.317, 8.345], [2.446, 10.079, 11.337], [1.413, 2.974, 9.893], [9.48, 4.676, 10.784], [5.252, 4.634, 11.951], [8.019, 0.202, 12.325], [8.574, 0.166, 7.615], [7.59, 9.14, 12.084], [7.752, 3.458, 8.18], [5.467, 7.591, 13.529], [6.878, 2.543, 9.21], [5.048, 3.102, 11.472], [7.683, 1.758, 11.936], [7.122, 0.737, 7.088], [2.515, 6.272, 5.986], [0.587, 4.054, 7.609], [2.394, 9.477, 12.852], [3.802, -0.057, 10.436], [3.705, 5.656, 10.028], [2.121, 0.061, 5.685], [1.067, 1.28, 6.02], [9.792, 6.751, 12.316], [4.037, 5.784, 5.509], [10.129, 0.573, 5.686], [9.985, 6.07, 10.798], [3.575, 5.255, 8.438], [0.416, 9.106, 7.11], [6.109, 2.135, 12.268], [7.108, 8.424, 6.689], [9.623, 5.358, 13.187], [5.492, 5.781, 6.323], [1.964, 9.177, 6.56], [7.02, 9.039, 10.582], [6.431, 8.815, 13.158], [1.657, 3.068, 8.326], [7.347, 8.009, 8.249], [1.854, 2.523, 11.37], [6.261, 6.495, 10.281], [6.373, 9.893, 6.53], [4.665, 7.114, 12.213], [3.461, 2.734, 11.644], [1.114, 8.823, 13.622], [0.985, 2.749, 5.311], [1.237, 5.369, 5.438], [7.878, 1.974, 10.341], [6.233, 7.219, 6.057], [6.572, 4.59, 5.997], [0.334, 4.105, 6.008], [0.607, 7.544, 12.805], [3.291, -0.115, 16.179], [1.936, 7.923, 23.052], [0.174, 2.99, 24.867], [3.685, 6.809, 23.339], [5.431, 5.403, 22.853], [0.187, 1.301, 21.22], [3.632, 1.273, 21.199], [7.19, 0.183, 24.804], [5.457, -0.05, 20.687], [3.681, 2.994, 24.866], [0.18, 0.181, 24.81], [3.679, 1.558, 23.341], [9.011, 3.812, 19.201], [0.185, 6.806, 23.346], [8.869, 5.217, 20.683], [7.177, 2.992, 24.863], [7.028, 4.054, 20.676], [8.884, 6.819, 19.387], [-0.083, 9.313, 20.619], [2.187, 3.404, 15.029], [8.928, 4.142, 24.44], [8.988, 1.256, 19.236], [5.48, 5.326, 20.793], [1.924, 0.146, 22.856], [8.843, 0.013, 20.793], [1.881, 3.716, 19.146], [7.323, 2.52, 19.31], [1.927, 4.141, 24.441], [1.899, -0.135, 20.748], [5.429, 2.674, 23.046], [0.263, 7.7, 19.458], [3.678, 5.433, 24.807], [0.175, 1.556, 23.338], [3.692, 8.242, 24.867], [7.062, 7.853, 19.089], [0.339, 6.539, 21.13], [5.43, 4.143, 24.435], [7.185, 8.242, 24.865], [5.436, 7.926, 23.044], [3.747, 7.903, 19.531], [0.201, 4.049, 20.987], [8.928, 5.402, 22.86], [1.972, 5.072, 20.733], [7.158, 6.547, 21.214], [8.938, 9.394, 24.436], [8.939, 7.924, 23.052], [3.889, 4.03, 20.594], [1.96, 8.884, 19.347], [9.046, 0.848, 15.281], [0.19, 8.239, 24.873], [7.993, 9.353, 18.06], [3.575, 2.388, 19.422], [0.14, 2.564, 19.511], [7.181, 1.558, 23.334], [5.438, 9.391, 24.436], [7.269, 9.271, 20.689], [3.739, 9.304, 21.027], [5.433, 0.149, 22.853], [7.176, 5.435, 24.813], [7.185, 6.809, 23.34], [3.682, 0.183, 24.809], [1.926, 2.67, 23.055], [8.934, 0.149, 22.849], [1.922, 5.398, 22.857], [1.981, 6.314, 19.053], [5.382, 6.565, 19.25], [3.597, 6.546, 21.18], [3.502, 7.869, 17.386], [0.179, 5.431, 24.818], [1.937, 9.392, 24.441], [7.196, 1.336, 21.185], [8.928, 2.676, 23.047], [3.253, 8.736, 15.886], [7.032, 3.867, 15.688], [6.934, 3.153, 16.869], [7.386, 1.888, 17.181], [0.409, 2.653, 17.344], [1.961, 3.433, 16.987], [4.669, 5.459, 16.36], [2.49, 4.478, 14.353], [9.522, 10.133, 14.849], [1.911, 1.19, 19.272], [6.296, 5.6, 16.015], [3.607, 2.78, 17.406], [6.254, 10.149, 15.902], [0.506, 7.223, 17.511], [5.334, 9.111, 19.104], [7.789, -0.07, 16.491], [6.445, 3.855, 17.944], [1.659, 8.332, 15.096], [7.012, 6.747, 17.161], [1.435, 6.279, 17.685], [2.831, 5.462, 13.704], [4.463, 8.209, 14.649], [5.435, 1.505, 19.33], [6.299, 6.421, 14.33], [0.006, 9.958, 13.908], [1.795, 5.337, 16.803]]}, "run_times": ["melt and quench of 2 cells with the learned potential PET-MAD, 64 runs (170 atoms): 2,168 to 5,358 s each on 4 vCPUs (AMD EPYC, Intel Xeon).", "r²SCAN relaxation, 128 runs (170 atoms): 112 to 1,341 s each on 16 vCPUs (AMD EPYC, Intel Xeon).", "HSE06 single point, 4 runs (170 atoms): 652 to 922 s each on 16 vCPUs (AMD EPYC, Intel Xeon)."]}